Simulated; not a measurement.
{"formula": "Sr2Au", "space_group": "Pnnm", "property": "relaxed structure and formation energy", "method": {"name": "r²SCAN", "program": "dft", "known_error": "On alloys and other crystals with few anions or none in our tests, it missed measured formation enthalpies by 0.05 eV per atom and volumes by 1.5% on average. Its competing phases and elements may have used one too. Put on one zero, their energies agreed within 0.13 meV per atom in nine of ten, but about one magnetic run in fifty ended in another state."}, "notes": ["A learned potential took the relaxation's first steps, and DFT finished it. No distortion of lower symmetry was looked for, except any that an order of spins or orbitals brings, so the crystal may be unstable against one.", "The values with spin–orbit coupling rest on a further run, with no atom moved. All the others leave it out.", "The hull is built from a list of measured and predicted phases of these elements, in the same method. Most of those were relaxed by a learned potential and then loosely by DFT, which in a few left the potential's cell as it was.", "In our tests the cohesive energies of 22 transition metals missed by 0.4 eV per atom on average, and a compound carries its elements' errors in proportion.", "The states at the Fermi level are averaged over about 0.1 eV.", "The formation energy is relative to fcc Sr (ferromagnetic in r²SCAN, unlike the real metal; the moments lower it by about 8 meV per atom) and fcc Au."], "structure": {"cell": {"a": 7.273, "b": 7.548, "c": 4.551}, "sites": [["Sr", "4g", 0.2673, 0.3262, 0], ["Au", "2a", 0, 0, 0]], "relaxed_in": "r²SCAN", "before_relaxation": {"source": "a calculated one from the Alexandria database", "space_group": "Pnnm", "cell": {"a": 7.266, "b": 7.612, "c": 4.549}, "sites": [["Sr", "4g", 0.2604, 0.3305, 0], ["Au", "2a", 0, 0, 0]]}}, "values": {"formation_energy_eV_per_atom": -0.588, "energy_above_hull_meV_per_atom": 2, "cohesive_energy_eV_per_atom": 2.93, "band_gap_eV": 0.0, "states_at_fermi_level_per_eV_per_atom": 0.55, "unenhanced_sommerfeld_coefficient_mJ_per_K2_per_mol_of_atoms": 1.31, "density_g_per_cm3": 4.95, "volume_Å3_per_atom": 41.64, "magnetic_order": "none", "formation_energy_with_spin_orbit_eV_per_atom": -0.588, "band_gap_with_spin_orbit_eV": 0.0, "states_at_fermi_level_with_spin_orbit_per_eV_per_atom": 0.57, "dimensions_of_bonding": 3, "is_polar": false, "nearest_neighbours_Å": {"Sr–Au": 3.12}, "neighbours": {"Sr": "3 Au (2 at 3.12 and 1 at 3.14 Å)", "Au": "6 Sr (4 at 3.12 and 2 at 3.14 Å) [octahedron, angles 87 to 93°]"}, "lowest_mixture_of_other_formulas": [{"formula": "Sr7Au3", "space_group": "Pnma", "share_of_atoms": 0.667, "formation_energy_eV_per_atom": -0.539, "structure_is_by_analogy": true}, {"formula": "Sr3Au2", "space_group": "R-3", "share_of_atoms": 0.333, "formation_energy_eV_per_atom": -0.693, "structure_is_from": "the Materials Project"}], "energy_above_that_mixture_meV_per_atom": 2}, "notes_on_the_results": {"notes": ["The Sr₇Au₃ in the mixture lies 2 meV per atom below a measured form, which is in space group P6_3mc (COD 1510514).", "Another structure of this formula, one built by analogy with a form of SrCaAu, in space group Pbca, lies 2 meV per atom below the crystal, which counts as a tie, and its volume is about 9% smaller.", "No lower state came from starting with parallel spins. The first, coarse run had moments, which died in the relaxation."]}, "run_times": {"relaxation_and_ground_state": ["The learned potential PET-MAD, first guess at the structure, which DFT may not use (6 atoms): 12 s on 4 vCPUs (AMD EPYC).", "r²SCAN single point, 4 runs (6 atoms): from 5 s (128 k-points, light settings) to 16 s (128 k-points, spin-polarised, light settings) on 4 vCPUs, summing to 41 s.", "r²SCAN relaxation, 2 runs (6 atoms, 5 steps): 28 s (350 k-points) and 29 s (160 k-points, spin-polarised) on 4 vCPUs.", "r²SCAN single point with band energies (6 atoms, 180 k-points, bands at 176 k-points): 11 s on 4 vCPUs (AMD EPYC 9R45).", "r²SCAN single point with density of states (6 atoms, 108 k-points, 864-point k-mesh for the density of states): 13 s on 4 vCPUs (AMD EPYC 9R45).", "r²SCAN+SOC single point with density of states (6 atoms, 108 k-points, 864-point k-mesh for the density of states): 28 s on 16 vCPUs (Intel Xeon).", "Together these used 16 vCPU-minutes."]}}